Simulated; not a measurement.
{"formula": "La2Si2O7", "space_group": "P-1", "property": "point defect", "of": {"defect": "O vacancy", "site": ["O", "2i", 0.0608, 0.9817, 0.1499]}, "method": {"name": "r²SCAN supercell at one k-point, searched from several starting structures in PBEsol, corrected for its size, and set against HSE06's band edges, with the energies of the states that are stable or nearly so from a larger supercell of 176 atoms", "program": "VASP 6.6.1, with our DFT code for the band edges and the permittivity, and pydefect 0.10.1 for the correction", "known_error": "Seven anion vacancies' levels were 0.6 eV from measured ones on average; formation energies were 0.5 eV off for Schottky and Frenkel pairs, nearly all in halides, and a like calculation of neutral oxygen vacancies was 0.8 eV off; those tests had no larger supercell."}, "notes": ["The remaining notes are on the crystal's structure and ground state.", "The gap in r²SCAN is typically 20 to 30% too narrow, by our tests."], "caution": "Some of these results are doubtful; see the notes after them.", "structure": {"cell": {"a": 6.82, "b": 6.875, "c": 12.517, "alpha": 82.84, "beta": 88.3, "gamma": 88.88}, "sites": [["La", "2i", 0.0809, 0.3337, 0.1558], ["La", "2i", 0.2377, 0.7152, 0.3517], ["La", "2i", 0.3226, 0.2631, 0.8615], ["La", "2i", 0.3692, 0.8671, 0.6394], ["Si", "2i", 0.1625, 0.8141, 0.0885], ["Si", "2i", 0.1634, 0.1942, 0.4118], ["Si", "2i", 0.2268, 0.3956, 0.6068], ["Si", "2i", 0.4302, 0.7844, 0.8962], ["O", "2i", 0.0037, 0.3266, 0.9517], ["O", "2i", 0.0182, 0.8663, 0.6546], ["O", "2i", 0.0608, 0.9817, 0.1499], ["O", "2i", 0.0766, 0.4155, 0.7086], ["O", "2i", 0.0926, 0.2832, 0.5242], ["O", "2i", 0.2937, 0.6384, 0.8385], ["O", "2i", 0.2974, 0.3521, 0.3363], ["O", "2i", 0.2995, 0.9035, 0.9827], ["O", "2i", 0.3035, 0.5971, 0.5423], ["O", "2i", 0.3085, 0.67, 0.1655], ["O", "2i", 0.3072, 0.0053, 0.447], ["O", "2i", 0.3804, 0.3151, 0.045], ["O", "2i", 0.4026, 0.2505, 0.6531], ["O", "2i", 0.4886, 0.9621, 0.8039]], "relaxed_in": "r²SCAN", "starting_structure": "a measured one from the Crystallography Open Database"}, "values": {"host_band_gap_eV": 6.84, "stable_charges": [2, 1, 0, -1, -2], "further_charges_may_be_stable": true, "transition_levels": [{"charges": "+2/+1", "above_valence_band_eV": 2.61, "below_conduction_band_eV": 4.23}, {"charges": "+1/0", "above_valence_band_eV": 3.39, "below_conduction_band_eV": 3.45}, {"charges": "0/-1", "above_valence_band_eV": 5.92, "below_conduction_band_eV": 0.92}, {"charges": "-1/-2", "above_valence_band_eV": 6.38, "below_conduction_band_eV": 0.46}], "formation_energy_with_fermi_level_at_valence_band_top_eV": {"+2": -5.01, "+1": -2.4, "0": 0.99, "-1": 6.9, "-2": 13.28}, "formation_energy_with_fermi_level_in_mid_gap_eV": 0.99, "growth_for_these_energies": {"favours_the_defect": "most", "chemical_potentials_from_elements_at_0_K_eV": {"O": -4.78}, "in_equilibrium_with": ["elemental Si", "solid La₂SiO₅ from the Materials Project"]}, "opposite_growth": {"chemical_potentials_from_elements_at_0_K_eV": {"O": -1.1}, "in_equilibrium_with": ["O₂ gas at 1000 K and 1 bar"], "adds_to_formation_energy_eV": 3.68}, "unpaired_electrons": {"+2": 0, "+1": 1, "0": 0, "-1": 1, "-2": 0}, "capture_of_a_carrier": {"charge_before": 1, "captures": "electron", "zero_phonon_line_eV": 3.45, "relaxation_energy_eV": 1.39, "mean_phonon_energy_meV": 67, "huang_rhys_factor": 20.9, "classical_barrier_to_nonradiative_capture_eV": 0.76, "emission_peak_if_radiative_eV": 2.06, "emission_width_at_300_K_eV": 0.77}}, "ground_state": {"method": "r²SCAN", "program": "our DFT code", "energy_above_hull_meV_per_atom": 0, "magnetic_order": "none"}, "notes_on_the_results": {"notes": ["Charges from +2 to −2 were calculated, in a supercell of 88 atoms whose images lie 9.6 Å apart. There, at one mean-value k-point, away from Γ, VASP relaxed 33 defect structures with PBEsol, and then, with r²SCAN, the best at each charge that the defect held. A relaxation stops, often at its first step in the second functional, once it is predicted to gain under 4 meV more in the first or 8 meV in the second, and that gain is counted. One that runs out of steps may have up to 50 meV left. The size correction (after Kumagai and Oba) uses a static permittivity of 12.8 to 15.3 by axis. Each of three sites of O had its own search through the charges. The numbers here are for the site O3, on which the defect costs least in r²SCAN, to within 0.1 eV, in mid-gap. Of the 14 sites that O has, only three were calculated.", "Aligned by the mean electrostatic potential, HSE06's valence-band top lies 0.76 eV below r²SCAN's, and its conduction-band bottom 0.64 eV above r²SCAN's, whose gap is 5.44 eV with the supercell's settings. Unless it is said below, a deep level stays put while those edges move, so its depth changes by that edge's shift.", "With r²SCAN, VASP also relaxed the states that are stable or nearly so in a larger supercell, of 176 atoms whose images lie 13.8 Å apart, and corrected them likewise. That changed their energies by −0.09 eV at +2, −0.02 eV at +1, +0.01 eV at 0, −0.01 eV at −1 and −0.06 eV at −2. The results include those changes, while the structures, the relaxation that follows a capture and any other state's energy are the first cell's. Counting from the valence-band top, the first cell alone gave (+2/+1) at 2.54 eV; (+1/0) at 3.36 eV; (0/−1) at 5.94 eV; (−1/−2) at 6.42 eV.", "At a charge of +2, its nearest Si (at first 1.60 Å away) moves about 0.55 Å outwards. At a charge of +1, with one unpaired electron and 45% of the atoms' spin on one Si, its nearest Si (at first 1.60 Å away) moves about 0.05 Å outwards. At a charge of 0, its nearest Si (at first 1.60 Å away) moves about 0.2 Å inwards. At a charge of −1, with one unpaired electron and 77% of the atoms' spin on three La, its nearest Si (at first 1.60 Å away) moves about 0.2 Å inwards. At a charge of −2, its nearest Si (at first 1.60 Å away) moves about 0.25 Å inwards.", "At a charge of +1 the defect can capture an electron from the conduction-band bottom, which frees 3.45 eV. The atoms then move, by 2.9 amu^½ Å in mass-weighted distance, and give 1.39 eV to phonons, so the emission peaks at 2.06 eV. Of that relaxation, 0.39 eV is the correction for the cell's size, mostly for the ions' polarisation beyond it. The motion and its forces are only those within the cell. By the forces that set off that motion, the phonons' mean energy is 67 meV, and so the Huang–Rhys factor is 21. That makes the band 0.72 eV wide at half its height in the cold, and 0.77 eV at 300 K. The two states' parabolas cross 0.76 eV up, which is the classical barrier to capture without light. Any error in HSE06's gap passes into these energies. Stiff modes rule the phonons' mean energy, so the Huang–Rhys factor is a lower bound. In our tests in GaN, this method's emission peaks were 0.15 to 0.9 eV too low.", "Much of the conduction-band bottom lies on La, whose 4f levels r²SCAN misplaces, so the defect's levels are less sure than usual.", "The levels on the other sites are only for information, and are from r²SCAN's energies in the first supercell, counted from HSE06's valence-band top. On O12 it costs 0.17 eV more in mid-gap, and has (+2/0) at 3.24 eV; (0/−1) at 6.17 eV; (−1/−2) at 6.43 eV. On O8 it costs 0.07 eV less in mid-gap, and has (+2/0) at 2.41 eV; (0/−2) at 5.98 eV. Another site is within 0.1 eV of the cheapest somewhere in the gap, and its donor and deepest levels may differ from the reported site's by over 0.25 eV, so the real crystal may have both sites' levels.", "At a charge of +2, the Si that has lost its O may regain a fourth bond by sharing an anion from nearby. Two thirds of such vacancies relaxed to that form in our runs, but no starting structure had it, and this one may have missed it. Of eight that missed it and were repeated in a larger supercell, two reached it there, in zircon-type YVO₄ and ScVO₄, and their energies fell by 1.7 and 1.0 eV. So here the energy at +2 may be too high, and a level too low or missing.", "O₂ is taken as no richer than at 1000 K and 1 bar, and all else is at 0 K. With the Fermi level less than 2.51 eV above the valence-band top, or less than 0.20 eV below the conduction-band bottom, its energy is below zero, so it would form until it had pushed the Fermi level back.", "The level (−1/−2) lies inside r²SCAN's own conduction band, and would leave the gap if it moved with that edge to HSE06's. An element's sites are numbered in the order in which the structure lists them. HSE06 often makes so wide a gap too narrow, by a few tenths of an eV or, in the widest, by over 2 eV, so levels may lie further from one edge or both than is given, and one just inside the true gap may be missed. The edges' error also passes into the formation energies of charged states, and of those with a shallow or localised carrier."]}, "run_times": {"this_property": ["Our DFT code, r²SCAN single point (44 atoms, 16 k-points): 25 s on 4 vCPUs (Intel Xeon 6975P-C).", "Our DFT code, HSE06 single point with band energies (44 atoms, 12 k-points, bands at 8 k-points): 15 min on 16 vCPUs (AMD EPYC).", "Our DFT code, r²SCAN single point with band energies (44 atoms, 36 k-points, bands at 4 k-points): 16 s on 16 vCPUs (AMD EPYC).", "Our DFT code, r²SCAN DFPT Γ-point phonons, permittivity and Born charges with their ground state (44 atoms, 16 k-points, further k-points of its own for the field's response): 1.8 min on 16 vCPUs (AMD EPYC).", "pydefect, finite-size charge corrections, 43 runs: 2 to 3 s each on 4 vCPUs, summing to 1.8 min.", "Its runs, timed or not, include those on the perfect crystal, and any on an element, but not those behind its hull of competing phases."]}}